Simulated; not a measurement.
{"formula": "Y2ZnIn3", "space_group": "Pmm2", "property": "plasma frequency and Fermi velocity", "method": {"name": "r²SCAN", "program": "The DFT code and BoltzTraP2 26.3.1", "known_error": "In our tests on 28 metals, its plasma frequencies missed the measured ones by 13% in the median and were mostly too high, most of all in the magnets Fe and FeSn, at 1.7 and 2.6 times the measured."}, "notes": ["BoltzTraP2 interpolated the bands from 256 irreducible k-points. The sums over the Fermi surface are at 300 K, without spin–orbit coupling. The plasma frequency is Drude's, unscreened. All electrons are taken to have one mean free path λ, which isn't calculated. Correlations that make electrons heavier are left out."], "values": {"plasma_frequency_eV": 4.13, "rms_fermi_velocity_1e5_m_per_s": 5.86, "resistivity_times_mean_free_path_1e-16_ohm_m2": 17.7, "lowest_plasma_frequency_eV": 3.7, "highest_plasma_frequency_eV": 4.75, "resistivity_times_mean_free_path_along_best_axis_1e-16_ohm_m2": 13.9, "resistivity_times_mean_free_path_along_worst_axis_1e-16_ohm_m2": 22.7}, "structure": {"cell": {"a": 3.65, "b": 4.751, "c": 8.261}, "sites": [["Y", "1a", 0, 0, 0], ["Y", "1b", 0, 0.5, 0.489], ["Zn", "1c", 0.5, 0, 0.3223], ["In", "1c", 0.5, 0, 0.6446], ["In", "1d", 0.5, 0.5, 0.173], ["In", "1d", 0.5, 0.5, 0.8297]], "relaxed_in": "r²SCAN", "starting_structure": "a calculated one from the Alexandria database"}, "ground_state": {"method": "r²SCAN", "program": "dft", "energy_above_hull_meV_per_atom": 46, "magnetic_order": "none"}, "notes_on_the_results": {"notes": ["The plasma frequency is 4.75 eV along a, 3.87 along b and 3.70 along c, with a root mean square of 4.13. On their own k-mesh, these sums have 0.45 states per eV and atom at the Fermi level.", "The resistivity times λ is 13.9 × 10⁻¹⁶ Ω m² along a, 18.9 along b and 22.7 along c, with a harmonic mean of 17.7."]}, "run_times": {"this_property": ["r²SCAN single point with band energies (6 atoms, 288 k-points, bands at 100 k-points): 63 s on 4 vCPUs (Intel Xeon).", "r²SCAN single point with band energies, 2 runs (6 atoms, 288 k-points): 13 s (bands at 320 k-points) and 19 s (bands at 256 k-points) on 16 vCPUs (Intel Xeon).", "BoltzTraP2, band interpolation and Boltzmann transport, 2 runs (6 atoms): 7 s (4 bands, 100 irreducible k-points) and 8 s (5 bands, 256 irreducible k-points) on 4 vCPUs (AMD EPYC).", "Together these used 14 vCPU-minutes."]}}